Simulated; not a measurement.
{"step": "Co(CH2CHCH2)(CO)3* → Co(CH2CHCH2)(CO)2* + CO*", "covered_by": "Co*, 32 in the cell, or 20.5 a nm²", "face": "CoSi(100)", "about": "Part of a network of reactions for the thermal atomic layer deposition of CoSi on itself. The slab was cut from the crystal at rev-vdW-DF2's lattice (a = 4.419 Å), and is 7.5 Å thick, with its lowest 50% of atoms held and Co and Si outermost. In rev-vdW-DF2 it had the lowest surface energy, by only 1 to 3%, of 29 endings of 6 low-index faces that aren't polar, each in its smallest cell, at chemical potentials midway between those of the film's equilibria with its two neighbouring solids. In rev-vdW-DF2's tests of this slab with Cl, CO and an adatom, a finer k-mesh than the energies' moved an energy of adsorption by up to 0.008 eV (0.5%), a wider cell (where the site was the same) by 0.005 eV (0.3%), and more held layers by 0.01 eV (0.7%), where the percentages are of those energies' mean size. The clean slab has no moment in rev-vdW-DF2, but r²SCAN+rVV10 has a magnetic state that is 20 meV an atom lower, which isn't used.", "method": "Plane-wave PAW DFT in our DFT code. rev-vdW-DF2 made the structures and vibrations, from starts that learned potentials proposed, and r²SCAN+rVV10, optB88-vdW and RPBE are single points on those structures. optB88-vdW is close kin to rev-vdW-DF2, so their agreement shows little. RPBE has no dispersion, so it binds large fragments too weakly, to the slab and to each other. A star marks what is adsorbed. Energies are electronic, with no zero-point energy unless they say so. PET-MAD ran with D3 dispersion. The slab is Co64Si64, with its lowest 64 atoms held, in a cell of 1.56 nm² by 27.5 Å, with a dipole correction. Its k-mesh is 2×2 shifted for structures and 2×2 shifted for energies, which are extrapolated from a Gaussian smearing of 0.2 eV. Each energy had a search for lower electronic states. rev-vdW-DF2's also tested for a magnet, and the other methods have spin only where it found one. In a bond or a structure the slab's atoms are marked (s) and the layer's (l), and z is from the slab's highest atom under the layer alone. Atoms count as bonded within 1.22 times the sum of their covalent radii plus 0.1 Å, and hollows of different stacking aren't told apart. Wavenumbers are with the slab held still, so by the reduced mass the stretch of a bond to one of its atoms is too low, by up to about half where that atom is much the lighter. The layer is held still too, so the stretch of a heavy atom's bond to one of its light atoms can be several times too low. The layer serves as the surface. Its atoms stay near their places in the lowest arrangement found in which all touch the slab, and none of the slab's moves by over about 1.8 Å. Each energy is taken against that layer alone. Whatever the equation names is added to the whole layer. Whether such a layer would form, or last at a process's temperature, isn't tested here. Each reactant and product is at its lowest found, in a cell of its own with the whole layer.", "the_layer_alone_in_rev-vdW-DF2": {"copies_by_their_bonds": {"Co to 1 Co and 1 Si": 16, "Co to 2 Co and 3 Si": 8, "Co to 3 Co and 2 Si": 8}, "contacts_of_bonding_length_between_copies": {"Co–Co": 96}}, "search": "The learned potential PET-MAD began 18 scans and 40 guesses with the bonds half made, and refined the lowest. DFT tried 2 of its lowest paths, and a lower one may exist. Moves between sites are taken to be faster than the step.", "known_errors": ["Against 15 barriers of small molecules on Ru, Rh, Ir and NiAl, derived from measurements (three are those of functionals that match molecular beams, one of them RPBE), the mean absolute error was 0.41 eV (46% of the mean size) in rev-vdW-DF2, 0.50 (55%) in r²SCAN+rVV10, 0.35 (39%) in optB88-vdW and 0.16 (18%) in RPBE. On average rev-vdW-DF2 put the 7 from the gas 0.56 eV (77%) too low, the 5 splittings on the surface 0.29 eV (31%) too low and the 3 recombinations 0.28 eV (22%) too high. In rev-vdW-DF2, 29 differences between them of over 0.2 eV (0.87 on average) were 58% off, and 86% had the right sign. So rev-vdW-DF2 missed our pass mark (0.2 eV and 25%, with differences under 50% off and 85% right in sign). RPBE met it. Trends between faces are barely tested. No measured case had a halogen, a precursor or a large ligand, or was on Mo or a silicide.", "In all 26 whole reactions that were checked against tabulated enthalpies (of metal halides, carbonyls and RuO₄), all four methods put the way from the gaseous precursor to the film too far uphill, by a mean 1.6 to 1.9 eV a molecule (47% to 57% of the mean size). Their spread doesn't show this error, and how it's shared among the steps is unknown.", "That check is of clean faces. Among spectators only two values were checked, water's binding among O on Ru and CO's barrier to burning among O on Rh (with 0.44 of a layer, against the measured 0.5), and the mean absolute error was 0.18 eV (20% of the mean size) in rev-vdW-DF2, 0.33 (37%) in r²SCAN+rVV10, 0.18 (21%) in optB88-vdW and 0.27 (30%) in RPBE. These are too few for a pass.", "A lower arrangement may exist. A fragment that is no step's reactant has seldom had such a start.", "Of 161 random states and tops on covered faces, a search twice as long from another seed found one lower by over 0.1 eV for 29 (18%), by 1.12 eV at most, and only a higher one for 25. It found one for 1 of the 2 that had none.", "In 14 random cases with no spin in the narrower cells, VASP's r²SCAN+rVV10 gave the saddles' heights over their two ends within 0.008 eV of this program's on average (1.0% of their mean size), and 0.04 eV at worst."], "outcome": "On the lowest proposed path DFT found no saddle, and its start relaxed straight to the products. The top is no stationary point: DFT relaxed it with its reacting coordinates held where PET-MAD's path was highest, and with springs on any other bond within the adsorbate that was about to part.", "top_above_the_reactants_eV": {"covered": {"r²SCAN+rVV10": 0.43, "optB88-vdW": 0.34, "RPBE": 0.23}}, "top_above_the_free_molecule_eV": {"covered": {"rev-vdW-DF2": -3.72, "optB88-vdW": -3.54, "RPBE": -1.2, "signs": "agree"}, "clean": {"rev-vdW-DF2": -1.65, "r²SCAN+rVV10": -1.93, "optB88-vdW": -1.68, "RPBE": -0.12}}, "rates": {"about": "By transition-state theory, at kT/h over the highest in free energy of the top and the two sides, with no tunnelling, diffusion or count of equivalent paths. Where two fragments meet, a constant is per site, and is to be multiplied by both coverages. The adsorbate's atoms vibrate harmonically on a rigid slab, with imaginary modes and those under 50 cm⁻¹ raised to that, which understates the entropy of what is loosely bound. They leave out the layer's own vibrations and the entropy of its arrangements. The products apart have no energy here, so no rise to them is counted.", "°C": [200, 300, 400], "forward": {"rev-vdW-DF2_zero_point_change_to_the_top_eV": -0.04, "rev-vdW-DF2_prefactor_over_the_top_at_300_°C_per_s": "1.4e+13", "log10_rate_constant_per_s": {"rev-vdW-DF2": [9.4, 10.1, 10.6], "r²SCAN+rVV10": [9.0, 9.8, 10.3], "optB88-vdW": [9.9, 10.5, 11.0], "RPBE": [11.1, 11.5, 11.8], "range": [2.1, 1.7, 1.5], "range_without_RPBE": [0.9, 0.7, 0.7]}}, "from_the_gas": {"about": "Of an ideal gas that is trapped at every collision, and then either leaves or takes this step, on 15 sites a nm².", "collisions_per_site_and_s_at_10_Pa": [6000.0, 5400.0, 5000.0], "log10_chance_per_collision": {"rev-vdW-DF2": [0.0, 0.0, 0.0], "r²SCAN+rVV10": [0.0, 0.0, 0.0], "optB88-vdW": [0.0, 0.0, 0.0], "RPBE": [0.0, 0.0, 0.0], "range": [0.0, 0.0, 0.0], "range_without_RPBE": [0.0, 0.0, 0.0]}}}, "in_rev-vdW-DF2": {"apart": {"Co(CH2CHCH2)(CO)3*": "Co to 5 Co; C to 2 Co; C to 1 Co (×2); C to 3 Co (×2); O to 2 Co; O to 1 Co"}, "along_the_path": {"top": {"eV_against_the_top_on_the_structures_mesh": 0.0, "parting_Co1–C10_Å": 1.89, "bonded": "Co to 4 Co; C to 2 Co; C to 1 Co (×2); C to 3 Co (×2); O to 1 Co (×2)"}, "after": {"eV_against_the_top_on_the_structures_mesh": -0.8, "parting_Co1–C10_Å": 3.46, "bonded": "Co to 5 Co; C to 2 Co (×2); C to 1 Co; C to 3 Co (×2); O to 1 Co; O to 2 Co"}}, "at_the_top": {"bonds_to_the_slab_Å": {"Co1–Co(l)": [2.37, 2.43, 2.46, 2.5], "C2–Co(l)": [2.09, 2.2], "C5–Co(l)": [2.17], "C10–Co(l)": [1.96], "C12–Co(l)": [1.9, 1.92, 1.99], "O13–Co(l)": [2.1], "C14–Co(l)": [1.97, 2.18, 2.29], "O15–Co(l)": [2.0]}, "own_bonds_Å": {"C2–C5": 1.45, "Co1–C7": 2.03, "C5–C7": 1.44, "Co1–C10": 1.89, "C10–O11": 1.17, "Co1–C12": 2.35, "C12–O13": 1.24, "Co1–C14": 1.84, "C14–O15": 1.25}, "bader_charge_e": -1.49, "bader_charges_e": {"Co1": 0.45, "C2": -0.27, "C5": -0.12, "C7": -0.11, "C10": 0.77, "O11": -1.08, "C12": 0.36, "O13": -1.05, "C14": 0.4, "O15": -1.09}, "work_function_eV": {"the_layer_alone": 5.01, "with_it": 5.1}, "moment_of_the_cell_μB": {"the_layer_alone": 54.99, "with_it": 51.26}, "wavenumbers_cm-1": "16 61 108 118 139 148 160 171 184 195 207 228 245 268 294 322 349 355 388 398 415 438 447 465 483 676 742 882 902 922 958 975 1176 1179 1330 1387 1425 1439 1469 1851 2867 2983 3018 3031 3101", "sum_of_the_atoms_moments_without_their_signs_μB": {"about": "Some moments are opposed, so a change in the cell's moment may be one of their order.", "the_layer_alone": 56.4, "with_it": 53.4}, "structure_Å": "Co1 0.00 0.00 3.39; C2 -3.23 0.02 3.99; H3 -3.21 1.07 4.31; H4 -4.20 -0.49 4.18; C5 -2.08 -0.76 4.42; H6 -2.21 -1.85 4.41; C7 -0.95 -0.26 5.16; H8 -1.05 0.72 5.65; H9 -0.41 -1.00 5.75; C10 1.70 0.00 4.22; O11 2.32 0.01 5.21; C12 0.25 -2.32 3.09; O13 0.81 -2.92 4.01; C14 -0.48 1.77 3.30; O15 -1.23 2.55 3.93; Co(l) -0.51 0.89 1.19; Co(l) 0.51 -1.41 1.45; Co(l) -2.17 -0.51 2.26; Co(l) 2.10 0.11 2.30; Co(l) -4.43 0.29 2.16; Co(l) -1.29 -2.80 2.05; Co(l) 1.14 -3.83 2.15; Co(l) -1.33 3.41 2.13; Co(l) 1.07 2.32 2.23"}}, "notes": ["On the clean face, the Co–C distance is already 2.38 Å in the minimum before the saddle, which is past what counts as a bond."], "doubts": ["Some of these results are doubtful; see the notes after them."], "notes_on_the_results": {"doubts": ["Co(CH2CHCH2)(CO)3* has a moment, but r²SCAN+rVV10 would make the whole slab a magnet. So that method ran without spin, and its energy includes rev-vdW-DF2's change with spin, of -5.56 eV.", "Co(CH2CHCH2)(CO)3* has a moment in RPBE that differs from rev-vdW-DF2's by over 2 μB, so that energy may include the slab's own magnetism.", "In rev-vdW-DF2 2 of 4 starts of Co(CH2CHCH2)(CO)3* didn't stay as they were. The lowest of those became Co(CH2CHCH2)(CO)2* + CO*, 0.58 eV below the given state, which may be short-lived.", "On PET-MAD 14 of 112 starts of Co(CH2CHCH2)(CO)3* broke up, so it may split as it lands. Its state is only the lowest that stayed whole.", "The top has a moment, but r²SCAN+rVV10 would make the whole slab a magnet. So that method ran without spin, and its energy includes rev-vdW-DF2's change with spin, of -5.59 eV.", "The top has a moment in RPBE that differs from rev-vdW-DF2's by over 2 μB, so that energy may include the slab's own magnetism.", "The layer alone has a moment, but r²SCAN+rVV10 would make the whole slab a magnet. So that method ran without spin, and its energy includes rev-vdW-DF2's change with spin, of -6.51 eV."]}, "run_times": ["a search for a fragment's layers with the learned potential PET-MAD (165 atoms): 9,446 s on 16 vCPUs (AMD EPYC).", "anneals by molecular dynamics, and relaxations with a learned potential, and not DFT (160 atoms): 124 s on one shared H100.", "relaxations with a learned potential, and not DFT (160 atoms): 2 s on one shared H100.", "rev-vdW-DF2 relaxation of a slab in our DFT code, 4 runs (160 atoms): 483 to 549 s each on 16 vCPUs (AMD EPYC).", "rev-vdW-DF2 single point on a slab in our DFT code, with a search for lower electronic states, 6 runs (160 to 175 atoms): 83 to 3,242 s each on 16 vCPUs (AMD EPYC, Intel Xeon).", "a search for a fragment's poses with the learned potential PET-MAD (175 atoms): 3,694 s on 16 vCPUs (AMD EPYC).", "a search for a step's saddles with the learned potential PET-MAD (175 atoms): 3,472 s on 16 vCPUs (Intel Xeon).", "rev-vdW-DF2 search for a saddle and its ends in our DFT code, with the learned potential PET-MAD choosing the steps (175 atoms): 22,482 s on 16 vCPUs (Intel Xeon).", "r²SCAN+rVV10 single point on a slab in our DFT code, with a search for lower electronic states, 2 runs (160 to 175 atoms): 435 to 492 s each on 16 vCPUs (Intel Xeon).", "optB88-vdW single point on a slab in our DFT code, with a search for lower electronic states, 2 runs (160 to 175 atoms): 608 to 2,833 s each on 16 vCPUs (AMD EPYC, Intel Xeon).", "RPBE single point on a slab in our DFT code, with a search for lower electronic states, 2 runs (160 to 175 atoms): 1,016 to 6,610 s each on 16 vCPUs (AMD EPYC, Intel Xeon).", "rev-vdW-DF2 force constants of an adsorbate by finite differences in our DFT code, 3 runs (175 atoms): 2,434 to 3,483 s each on 16 vCPUs (AMD EPYC, Intel Xeon)."]}